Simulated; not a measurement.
{"formula": "LaBiO2Te", "space_group": "I4mm", "property": "phonon spectrum", "method": {"name": "harmonic phonons by finite displacements in r²SCAN", "program": "The DFT code for the forces and phonopy 4.13 for the interpolation, with our own scripts for the force constants and sums", "known_error": "In our tests of r²SCAN on insulators without moments, the highest optical frequency at Γ, without any longitudinal shift, was typically 1.3% from the measured one (91 crystals) and the entropy at 298 K 1.2% (62), with nine in ten within about 6 and 4%, but one soft polar mode was 30% too low."}, "notes": ["The force constants are from frozen waves at 10 distinct wavevectors, on a superlattice that is at least 11 Å across.", "The LO–TO splitting is from Born charges and ε∞ found by perturbation theory with r²SCAN.", "The optical frequencies at Γ are without the shift of the longitudinal modes.", "The sums over the modes are given whether or not the crystal survives to each temperature, and leave out anharmonicity and thermal expansion.", "An instability between the calculated wavevectors could be missed, as could a weak one to a uniform strain.", "The Debye temperature is that of a Debye spectrum with the same mean frequency, and can lie far from the usual one, which rests on the sound waves.", "The dispersion's lines are in the reciprocal axes of the conventional cell, and run from Γ up to the wave that doubles the primitive cell. A point with * is interpolated, which is least sure for the lowest branches, and can make a real mode imaginary. At ζ = 0 the longitudinal modes have their shift for that direction.", "A negative frequency is an imaginary one.", "Wavevectors q are in the reciprocal axes of the conventional cell.", "The vibrations are calculated without spin–orbit coupling, which can shift them with such heavy atoms.", "The remaining notes are on the crystal's structure and ground state.", "Without spin–orbit coupling, the gap in r²SCAN of a compound of Pb, Bi or Po can be far wider than the real one, as it is in PbTe and Bi₂Te₃.", "With spin–orbit coupling a gap in r²SCAN is usually too narrow, so it needn't be nearer the real one than the gap without."], "caution": "Some of these results are doubtful; see the notes after them.", "structure": {"cell": {"a": 4.068, "c": 12.886}, "sites": [["La", "2a", 0, 0, 0], ["Bi", "2a", 0, 0, 0.3128], ["O", "4b", 0, 0.5, 0.4005], ["Te", "2a", 0, 0, 0.6516]], "relaxed_in": "r²SCAN", "starting_structure": "a calculated one from the Open Quantum Materials Database"}, "values": {"has_imaginary_modes": null, "highest_frequency_cm-1": 506, "optical_frequencies_at_gamma_cm-1": [40, 40, 83, 105, 105, 169, 249, 249, 325, 385, 408, 408], "highest_longitudinal_frequency_at_gamma_cm-1": 495, "frequencies_at_zone_boundary_cm-1": {"q = (0, 0, 1)": [4, 4, 68, 68, 72, 90, 90, 98, 170, 256, 256, 327, 408, 408, 496], "q = (1/2, 0, 1/2)": [44, 65, 67, 74, 83, 98, 100, 150, 174, 304, 310, 338, 366, 380, 445], "q = (1/2, 1/2, 0)": [78, 84, 85, 92, 100, 102, 116, 179, 182, 243, 283, 284, 284, 413, 506]}, "dispersion_cm-1": {"(ζ, 0, 0)": {"ζ = 0": [0, 0, 0, 40, 83, 86, 105, 107, 169, 249, 325, 385, 388, 408, 415], "ζ = 1/4*": [37, 40, 53, 71, 84, 101, 103, 129, 159, 273, 310, 352, 390, 401, 439], "ζ = 1/2": [44, 65, 65, 77, 85, 98, 98, 150, 174, 304, 310, 338, 367, 380, 445], "ζ = 3/4*": [33, 53, 61, 68, 78, 89, 95, 145, 155, 268, 312, 352, 386, 398, 436], "ζ = 1": [4, 4, 68, 68, 72, 90, 90, 98, 170, 256, 256, 327, 408, 408, 496]}, "(ζ, ζ, 0)": {"ζ = 0": [0, 0, 0, 40, 83, 86, 105, 107, 169, 249, 325, 385, 388, 408, 415], "ζ = 1/8*": [28, 34, 54, 57, 81, 91, 111, 115, 163, 243, 323, 362, 396, 397, 439], "ζ = 1/4": [51, 60, 70, 82, 85, 98, 116, 140, 165, 235, 313, 333, 360, 406, 473], "ζ = 3/8*": [73, 78, 78, 87, 96, 98, 119, 168, 176, 238, 297, 302, 309, 412, 497], "ζ = 1/2": [78, 84, 85, 92, 100, 102, 116, 179, 182, 243, 283, 284, 284, 413, 506]}, "(0, 0, ζ)": {"ζ = 0": [0, 0, 0, 40, 40, 105, 105, 120, 173, 249, 249, 325, 408, 408, 495], "ζ = 1/4*": [-2, -2, 23, 44, 44, 103, 103, 118, 173, 250, 250, 325, 408, 408, 495], "ζ = 1/2": [0, 0, 44, 53, 53, 99, 99, 112, 172, 252, 252, 326, 408, 408, 496], "ζ = 3/4*": [3, 3, 63, 63, 63, 94, 94, 104, 171, 255, 255, 327, 408, 408, 496], "ζ = 1": [4, 4, 68, 68, 72, 90, 90, 98, 170, 256, 256, 327, 408, 408, 496]}}, "density_of_states": {"bin_width_cm-1": 40, "percent_of_modes": [3, 22, 22, 7, 6, 1, 5, 10, 7, 8, 3, 4, 2]}, "mean_frequency_cm-1": 198, "mean_frequency_by_element_cm-1": {"La": 129, "Bi": 86, "O": 345, "Te": 85}, "debye_temperature_of_the_mean_frequency_K": 380, "widest_gap_cm-1": 53, "branch_groups": [{"branches": 9, "range_cm-1": [0, 182], "kinetic_energy_percent": {"Te": 33, "Bi": 33, "La": 32}}, {"branches": 6, "range_cm-1": [235, 506], "kinetic_energy_percent": {"O": 97}}], "zero_point_energy_meV_per_atom": 36.9, "vibrational_free_energy_meV_per_atom": {"50 K": 36, "100 K": 31, "200 K": 10, "298 K": -20, "600 K": -155, "1000 K": -393}, "vibrational_entropy_J_per_K_mol_atoms": {"50 K": 5.4, "100 K": 13.4, "200 K": 25.5, "298 K": 34.1, "600 K": 50.6, "1000 K": 63.1}, "isochoric_heat_capacity_J_per_K_mol_atoms": {"50 K": 8.6, "100 K": 14.5, "200 K": 20.3, "298 K": 22.5, "600 K": 24.3, "1000 K": 24.7}, "isochoric_specific_heat_at_298_K_J_per_g_K": 0.222, "mean_on_site_force_constant_N_per_m": {"La": 166, "Bi": 125, "O": 119, "Te": 60}, "rms_displacement_along_one_axis_at_298_K_Å": null, "rms_displacement_along_one_axis_at_0_K_Å": null, "rms_displacement_by_axis_at_298_K_Å": null}, "ground_state": {"method": "r²SCAN", "program": "dft", "energy_above_hull_meV_per_atom": 51, "magnetic_order": "none"}, "notes_on_the_results": {"notes": ["The mode of 4 cm⁻¹ at the zone-boundary point q = (0, 0, 1) is within the calculation's noise of zero, and so might be imaginary.", "The zone's boundary is listed only where a wave doubles the cell. The softest mode there has 74% of its kinetic energy on Bi and 15% on La, and moves the atoms mostly perpendicular to c. Bi moves furthest.", "A mode at Γ or on the zone's boundary is too soft, beside the calculation's noise, to be sure of its frequency or that it's real, so the displacements are unsettled and may be far off, and the sums at 50 to 200 K are less sure than the rest."]}, "run_times": {"this_property": ["r²SCAN single point, 29 runs: from 10 s (5 atoms, 256 k-points) to 43 s (10 atoms, 128 k-points) on 4 vCPUs (AMD EPYC), summing to 14 min.", "r²SCAN single point, 31 runs (20 atoms, 64 k-points): 12 to 29 s each on 16 vCPUs (AMD EPYC), summing to 11 min.", "r²SCAN DFPT permittivity and Born charges with their ground state (5 atoms, 243 k-points, 1,125-point k-mesh for the density and further k-points of its own for the field's response): 88 s on 4 vCPUs (AMD EPYC).", "phonopy, phonon spectrum and thermal properties from given force constants (5 atoms): 2 s on 4 vCPUs (AMD EPYC).", "phonopy, phonon density of states from given force constants (5 atoms): 1 s on 4 vCPUs (AMD EPYC).", "phonopy, phonon dispersion from given force constants (5 atoms): 1 s on 4 vCPUs (Intel Xeon).", "Together these used 4.0 vCPU-hours."]}}